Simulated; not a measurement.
{"formula": "Sc5Si0.75Sn2.25", "space_group": "P6_3/mcm", "property": "random alloy", "of": {"alloy": "Sc5(Si1-xSnx)3", "x": 0.75}, "method": {"name": "r²SCAN on a special quasirandom cell of 64 atoms, at 0 K and without the entropy of mixing", "program": "The DFT code, and icet 4.0 for the arrangement", "known_error": "We have no test on such alloys, and in our tests on eight alloys of two metals, the mixing energy missed the measured or fitted one by 17 meV per atom on average, and by 48 in Cu–Au."}, "notes": ["Neither end member was found to have moments, and the cell was calculated without spin.", "The formation energy is relative to hcp Sc (ferromagnetic in r²SCAN, unlike the real metal; the moments lower that metal by about 40 meV per Sc atom), grey Sn and diamond Si.", "r²SCAN puts grey tin, the reference for Sn, about 0.1 eV per atom too far below white tin, the metal (against the real difference in Mehl et al., arXiv:2010.07168). So a metal's formation energy can be about 0.1 eV too high for each Sn atom, as our fit to measured intermetallics also finds, with a wide scatter. That changes its energy above the hull only where elemental Sn is a competing phase."], "values": {"mixing_energy_meV_per_atom": 15.6, "interaction_parameter_eV_per_shared_site": 0.222, "formation_energy_eV_per_atom": -0.751, "density_g_per_cm3": 4.74, "volume_Å3_per_atom": 22.47, "volume_above_vegards_law_percent": 0.2}, "structure": {"cell": {"a": 8.293, "c": 6.036}, "sites": [["Sc", "4d", "1/3", "2/3", 0], ["Sc", "6g", 0.2384, 0, 0.25], [{"Si": 0.25, "Sn": 0.75}, "6g", 0.606, 0, 0.25]], "relaxed_in": "r²SCAN", "starting_structure": "one between the relaxed Sc5Si3 and Sc5Sn3, both begun in the structure of Sc5Si3, which is a calculated one from the Materials Project"}, "ground_state": {"method": "r²SCAN", "program": "dft", "energy_above_hull_meV_per_atom": 16}, "notes_on_the_results": {"notes": ["The mixing energy takes the end members on the cell's own k-points, and would be 15.6 meV per atom with them on their usual meshes. In our tests on small cells of metals, the k-points left errors of up to 4 meV per atom in the mixing energy.", "The structure is the supercell's average, in Sc5Si3's symmetry, and the atoms lie up to 0.19 Å from its sites. A learned potential took the relaxation's first steps, and DFT finished it."]}, "run_times": {"this_property": ["r²SCAN single point, 7 runs (16 atoms): from 8 s (150 k-points, light settings) to 27 s (150 k-points, spin-polarised, light settings) on 4 vCPUs (AMD EPYC), summing to 1.8 min.", "r²SCAN single point, 6 runs: from 8 s (16 atoms, 441 k-points) to 37 s (32 atoms, 108 k-points, spin-polarised, light settings) on 16 vCPUs (AMD EPYC), summing to 1.9 min.", "r²SCAN relaxation (16 atoms, 175 k-points, 3 steps): 6 s on 16 vCPUs (AMD EPYC).", "r²SCAN single point with band energies (16 atoms, 175 k-points, bands at 92 k-points): 11 s on 16 vCPUs (AMD EPYC).", "The learned potential PET-MAD, first guess at the structure, which DFT may not use (16 atoms): 13 s on 4 vCPUs (AMD EPYC).", "r²SCAN single point, 10 runs (16 atoms): from 18 s (150 k-points, light settings) to 1.9 min (300 k-points) on 4 vCPUs (Intel Xeon), summing to 10 min.", "r²SCAN single point, 7 runs: from 24 s (16 atoms, 150 k-points, spin-polarised, light settings) to 5.4 min (64 atoms, 75 k-points) on 16 vCPUs, summing to 9.7 min.", "r²SCAN relaxation, 2 runs (5 steps): 11 s (16 atoms, 150 k-points) and 6.9 min (64 atoms, 36 k-points) on 16 vCPUs (Intel Xeon).", "r²SCAN single point with band energies (16 atoms, 175 k-points, bands at 78 k-points): 21 s on 16 vCPUs (Intel Xeon).", "The learned potential PET-MAD, relaxations of the shaken end members, with the choice of their supercell (64 atoms): 40 s on 4 vCPUs (AMD EPYC).", "icet and the learned potential PET-MAD, search for a special quasirandom structure, and its relaxation to start DFT from (64 atoms): 36 s on 4 vCPUs (AMD EPYC).", "Together these used 6.1 vCPU-hours.", "Its runs, timed or not, include those on its pure end members."]}}